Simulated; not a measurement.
{"material": "amorphous SiO₂/largely crystalline HfO₂ with an oxide layer of Ag, at 10.9×10¹⁴ cations/cm²", "family": "thinner and thicker dipole layers between amorphous silica and largely crystalline hafnia", "design": {"dopant": "Ag", "codopant": null, "share": 50, "cations": 12}, "added_cations_1e14_per_cm2": {"Ag": 10.88}, "method": "Learned potentials made this structure. NEP89 quenched the two films, and PET-MAD relaxed them, and then, with every mass set to 25 u, melted the middle of the stack at 5000 K, held it at 3200 K for 4.5 ps, cooled it to 1400 K in 9 ps and then to 100 K, and relaxed it. r²SCAN at 500 eV (PAW, Γ point, dipole correction) then relaxed it for up to 12 steps, towards 0.12 eV/Å. Atoms tagged 0 stayed where the potentials put them, and those tagged 2 moved as one body. The undoped stacks' and crystalline oxides' values were calculated beforehand in the DFT code, with the same PAW files. A threshold shift is the vacuum step of a blank, which is the same stack with a layer of HfO₂, less this stack's. The blank's layer has as many cations as this one. What HSE06 adds to the blank is taken from a blank with eight. No cell was tested for whether bonds still join the silica to the hafnia.", "check_against_measurements": "At this dose the method failed its check. With La, Al and Y, mean shifts from the blank were 0.37 V off, where predicting no shift gives 0.29, though the three came out in the measured order. From the stack with no layer, which wasn't the check's zero, they were 0.20 V off. The measured values were interpolated or scaled from other doses, and the other elements and quantities are unchecked at this one. No measured shift was compared for Ag.", "limits": "There is no silicon channel, gate metal or fixed charge, and the layer was put at the interface by hand. The potentials have no explicit long-range electrostatics. PET-MAD's energies favour large dipoles more than r²SCAN's do, so it probably exaggerates differences between layers. The slab's free faces can set its gap. The melt's height is fixed by an assumed volume for each oxide, which the added thickness mostly repeats.", "note": "This is one small glass. Its step scatters from glass to glass by 0.6 to 1.2 V, depending on the layer, so only the mean of many is a prediction. A state's shares are as the DFT code divides it among the atoms, and another division would give other shares.", "zero_of_the_shifts": "The blank only adds HfO₂ to HfO₂, which should shift nothing, yet its vacuum step lies 0.41 ± 0.05 V from that of the stack with no layer, for an unknown cause. So the zero of these shifts is unsure by about that much, and those from the blank were mostly more negative than the measured ones.", "threshold_shift_of_all_cells_V": {"mean": -1.134, "standard_error": 0.082, "cells": 111, "mean_from_the_stack_with_no_layer": -0.73}, "r2SCAN": {"vacuum_step_hafnia_less_silica_eV": -0.604, "slab_gap_eV": 1.754, "highest_filled_state_shares": {"Si": 0.01, "O": 0.36, "Hf": 0.01, "Ag": 0.62}, "lowest_empty_state_shares": {"Si": 0.02, "O": 0.39, "Hf": 0.03, "Ag": 0.55}, "threshold_shift_V": -1.116, "largest_force_left_eV_per_angstrom": 0.077, "dopants": {"Ag": {"effective_coordination_number": 2.69, "oxygen_bond_angstrom": 2.243, "share_of_its_oxygens_on_Si": 0.52, "share_of_its_oxygens_on_Hf": 0.57}}, "Si_O_Si_bridges": 44, "oxygens_on_one_Si": 8, "O_O_bonds": 0}, "structure_from_the_learned_potentials": {"cell_angstrom": [10.5, 10.5, 30.0], "elements": "Si O O Si Si O O O O Si O O O Si O Si O Si O O O O Si O Si Si Si Si O O Si O O O Si Si Si Si O O O O Si O O O Si O O O O O O O O Si O O O O O O O O O Si O Si O Si O Si O O O Hf O O Hf O Hf Hf Hf O O Hf Hf O Hf O O O Hf O Hf O O O O O Hf Hf O O Hf O Hf O O O O O O Hf Hf O O Hf O O O O O Hf O Hf O O O Hf O Hf O O O Hf Hf O O Hf O O O O Ag Ag Ag O O Ag Ag O Ag Ag O Ag Ag Ag O O Ag Ag", "tags": "011110101110101011011100011100110011010010000101001111111101111000100001212211212121211222211211112122212211112111122122121122222212211212112121111111111111111111", "positions_angstrom": [[6.169, 8.598, 8.746], [0.343, 0.35, 11.972], [9.79, 3.184, 9.946], [9.666, 10.107, 11.128], [8.681, 3.332, 13.814], [3.147, 6.063, 6.987], [2.9, 5.359, 11.248], [7.966, 6.501, 6.243], [5.377, 8.158, 10.081], [8.018, 8.058, 12.469], [8.922, 4.056, 12.352], [3.481, 0.656, 8.406], [9.444, 4.257, 14.951], [1.668, 5.991, 7.677], [6.403, 8.208, 12.539], [1.436, 3.488, 6.378], [2.306, 9.534, 13.363], [2.828, 0.5, 13.676], [7.749, 8.847, 8.937], [2.093, 4.296, 17.192], [5.06, 1.158, 10.427], [1.494, 7.598, 11.593], [9.06, 3.06, 6.723], [9.16, 4.525, 7.368], [2.323, 1.757, 8.594], [10.183, 3.92, 11.323], [4.262, 4.963, 12.053], [1.659, 6.234, 10.72], [2.502, 4.258, 5.364], [5.231, 5.897, 5.587], [8.858, 7.888, 9.654], [7.178, 3.108, 14.27], [0.892, 1.212, 9.116], [1.892, 6.64, 9.157], [5.301, 7.55, 11.562], [0.371, 1.633, 12.963], [6.396, 6.218, 6.731], [2.402, 7.989, 12.886], [6.425, 4.864, 7.668], [9.197, 1.808, 7.757], [8.52, 7.456, 13.861], [5.918, 7.503, 7.586], [6.14, 3.351, 7.091], [2.119, 2.193, 7.042], [5.834, 2.175, 8.16], [2.896, 2.588, 9.914], [3.899, 4.96, 6.014], [3.926, 7.903, 12.325], [10.445, 3.09, 5.783], [4.702, 3.563, 6.342], [1.985, 7.098, 14.132], [3.387, 1.276, 12.383], [0.315, 5.353, 10.959], [0.761, 2.971, 12.132], [5.436, 5.942, 11.488], [3.948, 2.127, 11.099], [4.651, 3.441, 11.677], [9.001, 0.739, 10.182], [7.493, 2.953, 6.208], [4.083, 5.126, 13.626], [8.323, 7.24, 11.063], [10.07, 8.889, 10.115], [1.488, 1.344, 14.139], [9.209, 6.753, 8.574], [0.376, 6.528, 6.756], [5.028, 0.92, 8.825], [8.62, 9.56, 12.224], [9.854, 1.72, 9.239], [5.696, 10.062, 8.325], [9.309, 6.097, 7.126], [1.32, 4.409, 7.737], [3.981, 10.084, 16.448], [7.361, 10.19, 22.818], [5.878, 4.894, 17.192], [2.107, 2.455, 24.583], [5.611, 3.826, 23.108], [5.623, 6.322, 20.683], [3.855, 6.02, 18.936], [3.863, 6.41, 24.211], [2.043, 8.829, 20.923], [2.111, 3.825, 23.11], [5.716, 10.008, 19.171], [9.11, 9.076, 23.111], [5.454, 1.034, 20.472], [5.614, 5.264, 24.634], [7.372, 2.129, 20.482], [0.362, 7.363, 20.511], [7.36, 7.664, 22.626], [0.363, 6.411, 24.211], [0.358, 7.663, 22.626], [9.111, 7.706, 24.584], [5.674, 8.84, 20.951], [1.943, 9.866, 19.077], [5.613, 0.015, 24.633], [2.146, 4.838, 19.169], [3.876, 8.964, 19.069], [0.32, 5.892, 18.995], [9.119, 3.517, 21.017], [2.108, 7.705, 24.586], [4.906, 0.487, 17.448], [2.11, 9.075, 23.112], [7.363, 6.411, 24.21], [3.856, 7.663, 22.627], [0.321, 8.648, 18.926], [0.361, 1.162, 24.208], [0.361, 10.189, 22.82], [0.38, 2.074, 20.426], [5.661, 3.564, 20.969], [0.33, 0.677, 18.873], [7.49, 6.015, 18.975], [0.357, 2.413, 22.624], [4.712, 8.714, 16.122], [0.166, 3.383, 18.95], [9.111, 4.813, 19.465], [7.384, 7.425, 20.513], [9.111, 0.014, 24.634], [3.854, 2.413, 22.625], [5.642, 4.85, 19.21], [0.363, 4.94, 22.821], [2.112, 0.014, 24.635], [2.074, 3.545, 20.889], [5.608, 2.456, 24.579], [2.13, 6.315, 20.708], [3.864, 7.44, 20.48], [2.114, 5.263, 24.636], [3.861, 1.162, 24.209], [9.108, 2.456, 24.58], [3.861, 4.94, 22.82], [5.609, 7.706, 24.582], [9.111, 3.827, 23.108], [7.448, 3.486, 19.019], [7.362, 1.163, 24.207], [3.86, 10.189, 22.821], [9.13, 1.014, 20.665], [2.351, 1.028, 20.237], [5.61, 9.077, 23.11], [3.882, 2.301, 20.579], [7.356, 2.415, 22.624], [7.287, 8.705, 18.88], [9.099, 10.037, 19.112], [9.112, 5.265, 24.634], [9.071, 8.805, 20.878], [7.362, 4.942, 22.818], [7.382, 0.746, 18.923], [3.428, 2.516, 16.908], [8.039, 1.786, 16.817], [2.218, 5.655, 15.651], [9.47, 1.876, 13.73], [9.12, 6.252, 20.892], [6.264, 7.284, 17.061], [4.622, 7.109, 14.711], [2.455, 10.136, 17.04], [10.463, 3.466, 16.731], [10.389, 6.288, 14.257], [8.997, 10.168, 17.013], [5.63, 1.815, 14.686], [7.781, 4.636, 16.319], [0.342, 0.521, 16.17], [3.974, 3.473, 19.0], [3.883, 0.5, 14.95], [8.651, 8.789, 15.5], [4.88, 4.493, 15.439]]}, "structure_after_r2SCAN": {"cell_angstrom": [10.5, 10.5, 30.0], "elements": "Si O O Si Si O O O O Si O O O Si O Si O Si O O O O Si O Si Si Si Si O O Si O O O Si Si Si Si O O O O Si O O O Si O O O O O O O O Si O O O O O O O O O Si O Si O Si O Si O O O Hf O O Hf O Hf Hf Hf O O Hf Hf O Hf O O O Hf O Hf O O O O O Hf Hf O O Hf O Hf O O O O O O Hf Hf O O Hf O O O O O Hf O Hf O O O Hf O Hf O O O Hf Hf O O Hf O O O O Ag Ag Ag O O Ag Ag O Ag Ag O Ag Ag Ag O O Ag Ag", "tags": "011110101110101011011100011100110011010010000101001111111101111000100001212211212121211222211211112122212211112111122122121122222212211212112121111111111111111111", "positions_angstrom": [[6.169, 8.598, 8.746], [0.395, 0.351, 11.913], [9.814, 3.207, 9.885], [9.693, 10.111, 11.108], [8.748, 3.346, 13.719], [3.147, 6.063, 6.987], [2.939, 5.38, 11.217], [7.966, 6.501, 6.243], [5.404, 8.169, 10.089], [8.075, 8.044, 12.459], [8.915, 4.066, 12.251], [3.481, 0.656, 8.406], [9.637, 4.234, 14.778], [1.668, 5.991, 7.677], [6.461, 8.206, 12.548], [1.436, 3.488, 6.378], [2.363, 9.612, 13.258], [2.874, 0.571, 13.595], [7.749, 8.847, 8.937], [2.3, 4.317, 17.04], [5.073, 1.172, 10.417], [1.529, 7.617, 11.587], [9.06, 3.06, 6.723], [9.16, 4.525, 7.368], [2.323, 1.757, 8.594], [10.198, 3.941, 11.264], [4.295, 4.982, 12.026], [1.687, 6.251, 10.721], [2.502, 4.258, 5.364], [5.231, 5.897, 5.587], [8.87, 7.897, 9.643], [7.26, 3.174, 14.242], [0.892, 1.212, 9.116], [1.892, 6.64, 9.157], [5.353, 7.565, 11.571], [0.4, 1.645, 12.887], [6.396, 6.218, 6.731], [2.456, 8.054, 12.852], [6.425, 4.864, 7.668], [9.197, 1.808, 7.757], [8.614, 7.418, 13.82], [5.918, 7.503, 7.586], [6.14, 3.351, 7.091], [2.119, 2.193, 7.042], [5.834, 2.175, 8.16], [2.924, 2.636, 9.857], [3.899, 4.96, 6.014], [3.974, 7.936, 12.302], [10.445, 3.09, 5.783], [4.702, 3.563, 6.342], [2.07, 7.221, 14.137], [3.37, 1.378, 12.306], [0.341, 5.377, 10.943], [0.777, 2.989, 12.062], [5.484, 5.961, 11.498], [3.978, 2.188, 11.043], [4.717, 3.487, 11.586], [8.999, 0.754, 10.194], [7.493, 2.953, 6.208], [4.063, 5.1, 13.593], [8.356, 7.238, 11.047], [10.083, 8.905, 10.077], [1.525, 1.394, 14.066], [9.209, 6.753, 8.574], [0.376, 6.528, 6.756], [5.028, 0.92, 8.825], [8.67, 9.548, 12.216], [9.854, 1.72, 9.239], [5.696, 10.062, 8.325], [9.309, 6.097, 7.126], [1.32, 4.409, 7.737], [4.152, 10.157, 16.285], [7.597, 10.304, 22.609], [6.157, 5.082, 17.006], [2.343, 2.569, 24.375], [5.848, 3.94, 22.899], [5.848, 6.442, 20.482], [4.079, 6.143, 18.731], [4.099, 6.524, 24.002], [2.277, 8.942, 20.718], [2.347, 3.939, 22.902], [5.937, 10.123, 18.97], [9.346, 9.19, 22.902], [5.67, 1.154, 20.253], [5.85, 5.378, 24.426], [7.594, 2.253, 20.273], [0.593, 7.468, 20.306], [7.596, 7.778, 22.418], [0.599, 6.525, 24.002], [0.594, 7.777, 22.418], [9.347, 7.82, 24.375], [5.906, 8.962, 20.741], [2.162, 9.978, 18.89], [5.849, 0.129, 24.425], [2.379, 4.946, 18.978], [4.104, 9.08, 18.867], [0.558, 6.001, 18.796], [9.346, 3.629, 20.813], [2.344, 7.819, 24.377], [5.069, 0.609, 17.253], [2.346, 9.189, 22.903], [7.599, 6.525, 24.001], [4.092, 7.777, 22.419], [0.546, 8.759, 18.73], [0.597, 1.276, 24.0], [0.597, 10.303, 22.612], [0.608, 2.183, 20.23], [5.9, 3.685, 20.763], [0.553, 0.788, 18.676], [7.726, 6.135, 18.796], [0.593, 2.527, 22.416], [4.955, 8.832, 15.954], [0.389, 3.489, 18.767], [9.342, 4.93, 19.271], [7.612, 7.542, 20.313], [9.347, 0.128, 24.425], [4.09, 2.527, 22.416], [5.863, 4.979, 19.015], [0.599, 5.054, 22.612], [2.348, 0.128, 24.426], [2.31, 3.663, 20.687], [5.844, 2.57, 24.371], [2.362, 6.431, 20.509], [4.091, 7.557, 20.271], [2.35, 5.377, 24.427], [4.098, 1.276, 24.0], [9.344, 2.57, 24.371], [4.097, 5.053, 22.612], [5.845, 7.82, 24.373], [9.347, 3.941, 22.9], [7.683, 3.598, 18.809], [7.598, 1.276, 23.998], [4.096, 10.303, 22.612], [9.353, 1.132, 20.454], [2.586, 1.151, 20.023], [5.846, 9.191, 22.901], [4.112, 2.418, 20.381], [7.593, 2.529, 22.415], [7.496, 8.814, 18.675], [9.323, 10.15, 18.927], [9.348, 5.379, 24.425], [9.294, 8.92, 20.675], [7.598, 5.056, 22.61], [7.599, 0.863, 18.723], [3.72, 2.614, 16.726], [8.143, 1.889, 16.619], [2.336, 5.743, 15.59], [9.469, 1.858, 13.596], [9.358, 6.368, 20.693], [6.648, 7.436, 16.796], [4.692, 7.146, 14.686], [2.63, 10.167, 16.86], [10.622, 3.481, 16.593], [10.524, 6.3, 14.174], [9.154, 10.24, 16.846], [5.753, 1.83, 14.576], [8.066, 4.8, 16.174], [0.485, 0.573, 16.03], [4.222, 3.598, 18.808], [3.986, 0.561, 14.799], [8.831, 8.788, 15.422], [5.134, 4.603, 15.299]]}, "run_times": ["melt and quench of 2 cells with the learned potential PET-MAD, 64 runs (162 atoms): 2,714 to 6,648 s each on 4 vCPUs (AMD EPYC, Intel Xeon).", "r²SCAN relaxation, 126 runs (162 atoms): 126 to 1,139 s each on 16 vCPUs (AMD EPYC, Intel Xeon).", "HSE06 single point, 3 runs (162 atoms): 479 to 527 s each on 16 vCPUs (AMD EPYC)."]}